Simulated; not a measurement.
{"material": "amorphous Si₈₇Al₁₃ oxide", "nominal_atomic_percent": {"Al": 4.43, "O": 65.93, "Si": 29.64}, "how_its_cells_were_made": "The learned potential PET-MAD-S 1.6 cooled 6 melts of about 99 atoms (starting temperature 4200 to 4500 K) at 92 to 99 K/ps, with its pressure corrected to DFT's, to 45% of their starting temperature, and then to 300 K in a few ps. VASP, in r²SCAN+rVV10 without spin, then relaxed each glass's atoms and volume at 0 K. Springs kept the hot anions from pairing. So fast a quench leaves more disorder than a real glass has, and the composition may really crystallise or unmix.", "cell": "Number 1 of 6. One cell's values scatter about the glass's.", "atoms_in_the_cell": {"Al": 4, "O": 66, "Si": 30}, "structure": {"method": "A learned potential's quench, last relaxed in r²SCAN+rVV10 by our DFT code.", "cubic_cell_side_angstrom": 11.45, "positions_angstrom": {"Al": [[5.04, 8.67, 9.79], [4.17, 10.34, 0.29], [6.98, 10.67, 9.87], [4.89, 2.06, 0.01]], "O": [[0.01, 1.7, 2.1], [10.6, 8.11, 7.07], [3.21, 5.84, 0.84], [3.37, 9.64, 10.28], [2.71, 6.4, 6.86], [10.16, 3.96, 1.9], [4.88, 10.79, 5.55], [6.56, 1.37, 2.59], [10.88, 0.79, 10.51], [5.81, 5.55, 1.05], [6.16, 7.99, 1.97], [9.08, 1.78, 3.21], [3.32, 8.85, 6.34], [4.3, 2.3, 9.83], [4.63, 4.86, 10.23], [3.8, 9.3, 1.61], [0.59, 4.98, 6.42], [4.13, 0.97, 3.58], [0.35, 3.6, 8.69], [4.39, 7.78, 8.46], [8.61, 11.06, 10.91], [4.34, 4.02, 7.73], [10.86, 6.17, 2.96], [4.6, 8.54, 4.08], [5.7, 10.14, 10.9], [1.74, 6.06, 4.36], [11.44, 1.24, 5.15], [6.78, 0.57, 8.85], [2.95, 4.12, 5.55], [8.29, 10.86, 2.08], [1.55, 0.14, 0.67], [6.65, 9.15, 8.92], [10.72, 10.71, 1.34], [5.96, 8.48, 6.31], [8.12, 7.47, 7.48], [9.22, 1.87, 0.7], [7.85, 10.1, 6.95], [6.51, 3.36, 8.92], [0.54, 10.18, 5.9], [1.65, 7.72, 11.08], [1.72, 1.32, 9.73], [7.7, 11.43, 4.56], [9.27, 8.76, 0.52], [9.27, 0.69, 6.48], [1.85, 8.3, 8.51], [10.2, 3.18, 6.65], [0.09, 8.07, 4.53], [9.69, 6.17, 0.52], [2.45, 0.35, 5.44], [0.86, 10.13, 10.07], [2.32, 2.41, 7.44], [10.04, 5.6, 7.92], [5.73, 10.46, 2.74], [9.65, 7.56, 9.62], [4.97, 7.58, 11.1], [1.01, 11.05, 3.35], [6.6, 1.83, 11.11], [8.73, 2.04, 9.58], [4.35, 3.38, 0.97], [7.47, 7.16, 11.16], [0.04, 1.18, 7.76], [4.45, 1.95, 6.01], [4.48, 0.56, 0.99], [1.53, 7.48, 2.23], [9.61, 9.74, 5.14], [0.68, 5.48, 0.77]], "Si": [[0.92, 0.21, 10.59], [9.37, 1.17, 10.74], [10.71, 5.43, 1.53], [0.99, 11.42, 4.95], [2.01, 5.41, 5.8], [7.92, 0.64, 3.1], [7.12, 8.74, 7.38], [4.69, 9.18, 5.56], [5.2, 0.5, 2.5], [9.64, 7.17, 8.02], [3.54, 3.12, 6.67], [4.0, 0.65, 5.17], [7.07, 1.99, 9.56], [8.61, 10.86, 5.76], [9.22, 10.3, 0.92], [3.09, 7.8, 7.56], [10.0, 2.38, 2.02], [1.83, 6.65, 0.85], [5.04, 8.99, 2.59], [10.93, 8.97, 5.71], [10.58, 1.61, 6.49], [1.13, 2.16, 8.46], [11.0, 4.36, 7.46], [1.92, 8.89, 10.0], [0.7, 6.97, 3.53], [9.05, 7.38, 11.14], [4.91, 3.66, 9.19], [4.46, 4.88, 0.42], [6.12, 7.08, 0.61], [0.49, 0.16, 1.93]]}}, "density": {"method": "The volume that VASP's r²SCAN+rVV10 gave after the learned potential's quench.", "known_error": "It was 4% from the measured density (root mean square) in 45 oxide glasses and dense films.", "caution": "Some of these results are doubtful; see the notes after them.", "g_per_cm3": 2.22, "notes_on_the_results": {"caution": ["In this cell, 8% of the volume lies over 2.2 Å from any atom, where another cell of this glass has 2%. Such holes can put the density, the conductivity and the dielectric constants far under a dense film's."]}}, "thermal_conductivity": {"method": "Calculated by the harmonic theory of Allen and Feldman, in r²SCAN+rVV10 without spin, by our plane-wave PAW DFT code. That relaxed the cell's atoms again at its volume, to 0.003 eV/Å, and found its force constants by perturbation theory, at 500 eV and Γ. They were interpolated to 4×4×4 wavevectors, with the long-ranged forces of the Born charges. A mode's diffusivity sums its couplings to the others by the heat flux, and we gave that sum's delta function a Gaussian's standard deviation of 1.5 meV, which is four spacings of the lower half of the modes. The modes have Bose–Einstein statistics, and the structure is frozen at every temperature. Anharmonicity, the long free paths of sound waves, any electrons' heat and a film's interfaces are left out.", "known_error": "It usually reads low, and it failed its check on films. For about 55 bulk oxide glasses at room temperature, it gave a median 0.8 of the measured value, and 0.65 to 1.1 for eight in ten. About a quarter of those were measured as diffusivities, which we multiplied by our own heat capacities. For 19 oxide and nitride films the median was 0.8 too, but that range was 0.5 to 1.6, and it predicted the changes between one laboratory's films no better than assuming none. In–Zn and In–Ga–Zn oxides read 0.45 to 0.75, and no oxide of Hf or Zr could be checked. Other temperatures are nearly unchecked, and the cold values can be much lower still, as Si₃N₄'s was at 100 K.", "at_300_k_w_per_m_k": 0.891, "along_x_y_and_z_at_300_k_w_per_m_k": [0.772, 1.02, 0.881], "by_temperature_w_per_m_k": {"100 K": 0.439, "150 K": 0.612, "200 K": 0.734, "250 K": 0.823, "300 K": 0.891, "400 K": 0.985, "500 K": 1.04, "600 K": 1.08}}, "dielectric_response": {"method": "Perturbation theory in r²SCAN+rVV10 by our DFT code, on a shifted 2×2×2 mesh, with the ions' part from the harmonic modes at Γ. One soft mode can dominate that part in a cell.", "known_error": "These weren't themselves checked against measurements. In 356 oxide cells both constants were a median 2% above those of a method in VASP, whose static constant erred by about 25% against measured oxides. That one was 1.6 to 1.8 times too high for five of nine films with much La or Zr, and only 0.4 to 0.6 of the four highest measured constants, those of Nb₂O₅, SrTa₂O₆, LaLuO₃ and a bismuth borate.", "electronic_dielectric_constant": 2.15, "static_dielectric_constant": 3.95, "mean_born_charges_e": {"Al": 2.56, "O": -1.6, "Si": 3.18}}, "run_times": ["r²SCAN+rVV10 relaxation, perturbation theory with a field and Allen–Feldman sums in our DFT code (100 atoms): 420 s on 16 vCPUs (AMD EPYC)."]}